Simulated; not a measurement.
{"formula": "Tl2InSe3", "space_group": "C2/c", "property": "Bader charges", "method": {"name": "r²SCAN+rVV10, with Bader's analysis of the density", "program": "our DFT code", "known_error": "In our tests on over 100 crystals, our DFT code's and VASP's mean charges of an element differed by 0.01 e in the median, and by about 0.3 e at most, in perchlorates, where our DFT code's match a calculation with all the electrons."}, "notes": ["A Bader charge is not an oxidation state: in a salt it's usually smaller, and in an alloy it also counts how the atoms share the space.", "Our own script averages the atoms' charges, and gives any maximum of the density on a bond between two like atoms of a non-metal or metalloid to those atoms.", "Electrons between the atoms, as in an electride, count as an atom's unless the density has a maximum there.", "The values leave out spin–orbit coupling."], "values": {"mean_charges_e": {"Tl": 0.59, "In": 1.14, "Se": -0.77}, "mean_basin_volumes_Å3": {"Tl": 27.0, "In": 18.7, "Se": 30.3}}, "structure": {"cell": {"a": 13.458, "b": 6.37, "c": 7.99, "beta": 107.27}, "sites": [["Tl", "8f", 0.1722, 0.0033, 0.0857], ["In", "4e", 0, 0.4309, 0.25], ["Se", "4e", 0, 0.0105, 0.25], ["Se", "8f", 0.1406, 0.5003, 0.0706]], "relaxed_in": "r²SCAN+rVV10", "starting_structure": "a calculated one from the Alexandria database"}, "ground_state": {"method": "r²SCAN+rVV10", "program": "our DFT code", "energy_above_hull_meV_per_atom": 65, "magnetic_order": "none"}, "run_times": {"this_property": ["Our DFT code, r²SCAN+rVV10 single point with Bader charges (12 atoms, 300 k-points): 21 s on 16 vCPUs (Intel Xeon)."]}}